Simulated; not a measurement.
{"formula": "Ca2Mg2Bi3", "space_group": "C2/m", "property": "Bader charges", "method": {"name": "r²SCAN+rVV10, with Bader's analysis of the density", "program": "our DFT code", "known_error": "In our tests on over 100 crystals, our DFT code's and VASP's mean charges of an element differed by 0.01 e in the median, and by about 0.3 e at most, in perchlorates, where our DFT code's match a calculation with all the electrons."}, "notes": ["Sites are numbered by element in the order of the structure's list, and are given only where an element's atoms differ by 0.05 e or more.", "A Bader charge is not an oxidation state: in a salt it's usually smaller, and in an alloy it also counts how the atoms share the space.", "Our own script averages the atoms' charges, and gives any maximum of the density on a bond between two like atoms of a non-metal or metalloid to those atoms.", "The values leave out spin–orbit coupling.", "The remaining notes are on the crystal's structure and ground state.", "The ground state's two gaps alone don't show whether spin–orbit coupling has inverted the bands.", "Without spin–orbit coupling, the gap in r²SCAN+rVV10 of a compound of Pb, Bi or Po can be far wider than the real one, as it is in PbTe and Bi₂Te₃.", "With spin–orbit coupling a gap in r²SCAN+rVV10 is usually too narrow, unless the bands are inverted, so it needn't be nearer the real one than the gap without."], "structure": {"cell": {"a": 16.977, "b": 4.728, "c": 12.895, "beta": 125.4}, "sites": [["Ca", "4i", 0.1077, 0, 0.4586], ["Ca", "4i", 0.2351, 0, 0.828], ["Mg", "4i", 0.0829, 0, 0.1588], ["Mg", "4i", 0.4508, 0, 0.1824], ["Bi", "4i", 0.132, 0, 0.9779], ["Bi", "4i", 0.3408, 0, 0.6773], ["Bi", "4i", 0.4033, 0, 0.3702]], "relaxed_in": "r²SCAN+rVV10", "starting_structure": "a calculated one from the Alexandria database"}, "values": {"mean_charges_e": {"Ca": 1.41, "Mg": 1.51, "Bi": -1.94}, "charges_of_unlike_sites_e": {"Bi1": -2.22, "Bi2": -2.15, "Bi3": -1.46}, "mean_basin_volumes_Å3": {"Ca": 15.9, "Mg": 8.2, "Bi": 54.3}}, "ground_state": {"method": "r²SCAN+rVV10", "program": "our DFT code", "energy_above_hull_meV_per_atom": 25, "magnetic_order": "none"}, "run_times": {"this_property": ["Our DFT code, r²SCAN+rVV10 single point with Bader charges (14 atoms, 108 k-points): 19 s on 16 vCPUs (AMD EPYC)."]}}